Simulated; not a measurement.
{"step": "AlH(acac)* → Al(acac)* + H*", "abbreviations": {"acac": "acetylacetonate, C5H7O2"}, "face": "Cu(111)", "about": "Part of a network of reactions for the thermal atomic layer deposition of Cu on itself. The slab was cut from the crystal at rev-vdW-DF2's lattice (a = 3.608 Å), and is 6.2 Å thick, with its lowest 50% of atoms held. In rev-vdW-DF2's tests of this slab with Cl, CO and an adatom, a finer k-mesh than the energies' moved an energy of adsorption by up to 0.02 eV (1.4%), a wider cell (where the site was the same) by 0.03 eV (2.2%), and more held layers by 0.04 eV (3.0%), where the percentages are of those energies' mean size.", "method": "Plane-wave PAW DFT in our DFT code. rev-vdW-DF2 made the structures and vibrations, from starts that learned potentials proposed, and r²SCAN+rVV10, optB88-vdW and RPBE are single points on those structures. optB88-vdW is close kin to rev-vdW-DF2, so their agreement shows little, and RPBE has no dispersion, so it binds large fragments too weakly. A star marks what is adsorbed. Each fragment is alone in its cell on a clean face, where a film that grows is crowded and rough. Energies are electronic, with no zero-point energy unless they say so. The slab is Cu64, with its lowest 32 atoms held, in a cell of 0.90 nm² by 25 Å, with a dipole correction. Its k-mesh is 2×2 shifted for structures and 4×4 shifted for energies, which are extrapolated from a Gaussian smearing of 0.2 eV. Each energy had a search for lower electronic states. rev-vdW-DF2's also tested for a magnet, and the other methods have spin only where it found one. Wavenumbers are with the slab held still, so by the reduced mass the stretch of a bond to one of its atoms is too low, by up to about half where that atom is much the lighter. Reactants and products are each at their lowest found, and apart, from runs that aren't among those timed here. Atoms count as bonded within 1.22 times the sum of their covalent radii plus 0.1 Å, and hollows of different stacking aren't told apart.", "search": "The learned potential PET-MAD began 18 scans and 40 guesses with the bonds half made, and refined the lowest, which it also tried at 24 other places. Another learned potential climbed from 32 copies of the lowest tops. DFT tried 4 of the lowest paths, and a lower one may exist. Moves between sites and conformers are taken to be faster than the step. One calculator jumped between all these structures, which is the likely cause of any warning on its trajectory's energy.", "known_errors": ["Against 15 barriers of small molecules on Ru, Rh, Ir and NiAl, derived from measurements (three are those of functionals that match molecular beams, one of them RPBE), the mean absolute error was 0.41 eV (46% of the mean size) in rev-vdW-DF2, 0.50 (55%) in r²SCAN+rVV10, 0.35 (39%) in optB88-vdW and 0.16 (18%) in RPBE. On average rev-vdW-DF2 put the 7 from the gas 0.56 eV (77%) too low, the 5 splittings on the surface 0.29 eV (31%) too low and the 3 recombinations 0.28 eV (22%) too high. In rev-vdW-DF2, 29 differences between them of over 0.2 eV (0.87 on average) were 58% off, and 86% had the right sign. So rev-vdW-DF2 missed our pass mark (0.2 eV and 25%, with differences under 50% off and 85% right in sign). RPBE met it. Trends between faces are barely tested. No measured case had a halogen, a precursor or a large ligand, or was on Mo or a silicide.", "In all 26 whole reactions that were checked against tabulated enthalpies (of metal halides, carbonyls and RuO₄), all four methods put the way from the gaseous precursor to the film too far uphill, by a mean 1.6 to 1.9 eV a molecule (47% to 57% of the mean size). Their spread doesn't show this error, and how it's shared among the steps is unknown.", "A random 162 steps were searched again on PET-MAD alone, about three times as hard and from another seed. In rev-vdW-DF2 its top was over 0.1 eV lower (about 14% of a typical barrier) in 24, and that much higher in 11. Only 10 of the lower ones were converged saddles that lead to the products, and those were at most 0.5 eV lower.", "As a test of the program alone, VASP made r²SCAN+rVV10 single points on the same structures for 1099 steps of smaller fragments without spin. Its barriers differed from our DFT code's by a mean 0.004 eV (0.6% of their mean size), and by at most 0.03."], "outcome": "The top is a saddle that was converged on DFT's forces, with a negative curvature along its mode. DFT relaxations from its two sides gave the structures before and after it. Those could stop at 0.05 eV/Å, so either may be a shelf and no true minimum.", "top_above_the_reactants_eV": {"rev-vdW-DF2": 0.21, "r²SCAN+rVV10": 0.23, "optB88-vdW": 0.26, "RPBE": 0.0, "range": "0.26 eV, 149% of their mean size (0.05 eV without RPBE)"}, "reaction_energy_eV": {"rev-vdW-DF2": -0.03, "r²SCAN+rVV10": -0.03, "optB88-vdW": 0.01, "RPBE": -0.12, "range": "0.13 eV, of values near zero (0.04 eV without RPBE)", "signs": "too near zero to tell"}, "rates": {"about": "By transition-state theory, at kT/h over the highest in free energy of the top and the two sides, with no tunnelling, diffusion or count of equivalent paths. Where two fragments meet, a constant is per site, and is to be multiplied by both coverages. The adsorbate's atoms vibrate harmonically on a rigid slab, with imaginary modes and those under 50 cm⁻¹ raised to that, which understates the entropy of what is loosely bound.", "°C": [200, 300, 400], "forward": {"rev-vdW-DF2_zero_point_change_to_the_top_eV": -0.04, "rev-vdW-DF2_prefactor_over_the_top_at_300_°C_per_s": "7.8e+12", "log10_rate_constant_per_s": {"rev-vdW-DF2": [10.9, 11.3, 11.6], "r²SCAN+rVV10": [10.8, 11.2, 11.5], "optB88-vdW": [10.4, 10.9, 11.2], "RPBE": [13.0, 13.1, 13.1], "range": [2.6, 2.2, 1.9], "range_without_RPBE": [0.5, 0.4, 0.4]}}, "backward": {"rev-vdW-DF2_zero_point_change_to_the_top_eV": -0.03, "rev-vdW-DF2_prefactor_over_the_top_at_300_°C_per_s": "5.7e+12", "log10_rate_constant_per_s": {"rev-vdW-DF2": [10.4, 10.9, 11.2], "r²SCAN+rVV10": [10.2, 10.7, 11.1], "optB88-vdW": [10.3, 10.8, 11.1], "RPBE": [11.4, 11.8, 12.0], "range": [1.2, 1.1, 0.9], "range_without_RPBE": [0.2, 0.2, 0.1]}}}, "in_rev-vdW-DF2": {"apart": {"AlH(acac)*": "Al to 3 Cu; H to 1 Cu", "Al(acac)*": "Al to 3 Cu", "H*": "H to 3 Cu"}, "along_the_path": {"before": {"eV_against_the_top_on_the_structures_mesh": -0.01, "parting_Al1–H16_Å": 1.85, "bonded": "Al to 3 Cu; H to 1 Cu"}, "top": {"eV_against_the_top_on_the_structures_mesh": 0.0, "parting_Al1–H16_Å": 2.02, "bonded": "Al to 3 Cu; H to 1 Cu"}, "after": {"eV_against_the_top_on_the_structures_mesh": -0.2, "parting_Al1–H16_Å": 3.06, "bonded": "Al to 3 Cu; H to 3 Cu"}}, "at_the_top": {"bonds_to_the_slab_Å": {"Al1–Cu(s)": [2.37, 2.41, 2.69], "H16–Cu(s)": [1.59]}, "own_bonds_Å": {"C2–C6": 1.49, "Al1–O7": 1.83, "C6–O7": 1.3, "C6–C8": 1.4, "C8–C10": 1.4, "C10–C11": 1.49, "Al1–O15": 1.83, "C10–O15": 1.3, "Al1–H16": 2.02}, "bader_charge_e": 0.66, "bader_charges_e": {"Al1": 1.99, "C2": 0.02, "C6": 0.72, "O7": -1.3, "C8": -0.05, "C10": 0.73, "C11": 0.02, "O15": -1.3}, "work_function_eV": {"clean": 5.02, "with_it": 3.31}, "d_band_centre_of_the_bonded_atoms_when_clean_eV": -2.44, "largest_move_of_a_slab_atom_Å": 0.08, "wavenumbers_cm-1": "46i 23 28 46 56 110 116 130 137 170 216 252 296 348 364 396 408 531 533 606 641 691 785 932 934 1002 1007 1014 1014 1169 1284 1339 1347 1358 1411 1414 1425 1429 1489 1511 1521 2933 2937 3000 3001 3055 3056 3117", "structure_Å": "Al1 0.00 0.00 1.95; C2 -3.01 0.75 4.55; H3 -3.12 1.42 5.40; H4 -3.64 1.10 3.71; H5 -3.36 -0.26 4.80; C6 -1.60 0.68 4.06; O7 -1.38 -0.21 3.13; C8 -0.60 1.53 4.55; H9 -0.86 2.24 5.33; C10 0.75 1.44 4.15; C11 1.81 2.30 4.77; H12 2.67 1.67 5.04; H13 2.16 3.02 4.01; H14 1.45 2.84 5.65; O15 1.16 0.65 3.21; H16 -0.61 1.85 1.42; Cu(s) 1.00 -1.05 0.02; Cu(s) -0.30 1.26 -0.03; Cu(s) -1.54 -1.04 0.01"}}, "run_times": ["a search for a fragment's poses with the learned potential PET-MAD (80 atoms): 1,355 s on 16 vCPUs (Intel Xeon).", "a search for a step's saddles with the learned potential PET-MAD (80 atoms): 1,501 s on 16 vCPUs (AMD EPYC).", "rev-vdW-DF2 search for a saddle and its ends in our DFT code, with the learned potential PET-MAD choosing the steps, 2 runs (80 atoms): 688 to 1,191 s each on 16 vCPUs (Intel Xeon).", "rev-vdW-DF2 relaxation of a slab in our DFT code (64 atoms): 33 s on 16 vCPUs (AMD EPYC).", "rev-vdW-DF2 single point on a slab in our DFT code, with a search for lower electronic states, 3 runs (64 to 80 atoms): 22 to 597 s each on 16 vCPUs (AMD EPYC, Intel Xeon).", "r²SCAN+rVV10 single point on a slab in our DFT code, with a search for lower electronic states, 2 runs (64 to 80 atoms): 210 to 259 s each on 16 vCPUs (AMD EPYC).", "optB88-vdW single point on a slab in our DFT code, with a search for lower electronic states, 2 runs (64 to 80 atoms): 73 to 139 s each on 16 vCPUs (Intel Xeon).", "RPBE single point on a slab in our DFT code, with a search for lower electronic states, 2 runs (64 to 80 atoms): 50 to 107 s each on 16 vCPUs (AMD EPYC).", "searches for saddles and their ends with a learned potential, and not DFT (80 atoms): 33 s on one shared H100.", "rev-vdW-DF2 force constants of an adsorbate by finite differences in our DFT code, 3 runs (80 atoms): 740 to 1,584 s each on 16 vCPUs (Intel Xeon)."]}